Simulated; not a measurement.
{"formula": "BiMnSe3", "space_group": "P2_1/m", "property": "lattice thermal conductivity", "of": {"temperature_K": 300}, "method": {"name": "the phonons' Boltzmann equation with three-phonon, four-phonon and isotope scattering but none by electrons or spins, and wave-like tunnelling between branches, on forces from r²SCAN+rVV10", "program": "The DFT code, phono3py 4.13 and FourPhonon 1.3, with our own scripts for the force constants", "known_error": "In our test on six metals, against the lattice's part in published calculations that have the electrons' scattering, three came within 15% and three were about 2 to 4 times too high, and four carbides and nitrides that we checked for their high values were 4 to 9 times too high."}, "notes": ["The crystal is taken as perfectly ordered, and any mixing of its elements on one kind of site, as in a solid solution, would usually lower the conductivity, and greatly if their masses differ widely.", "The conductivity is a mean over directions, for the perfect lattice as it is at 0 K, whether or not that survives to this temperature.", "The force constants were fitted to the forces in 142 randomly displaced supercells, without the long-range forces of Born charges, which need a gap.", "The forces are those of the ferromagnetic state that was calculated, at 0 K. Heat that the spins carry is left out, and so is their scattering of phonons. That scattering would lower the lattice's part, above all where the spins are disordered.", "The strongest bonds set the cubic forces' share, which says little of a loosely held atom.", "The carriers' medians are weighted by the heat that each mode carries, and that of the free path needn't be the product of the other two. These medians follow whichever modes still carry the heat, so more scattering can raise them.", "The carriers' speed along a direction is only its part that way, and the figures that name no direction are of the mean.", "Branches are counted from the lowest at each wavevector.", "The phonons' mesh has 945 wavevectors, and a listed mode's share of the heat is that of all its equivalent wavevectors together. The modes nearest Γ also stand for the longer waves that the mesh misses, so their shares, and those of the lowest frequencies, depend on the mesh.", "Tunnelling between branches is in the conductivity, and is left out of the shares of the heat and of the medians.", "An element's sites are numbered in the order in which the structure lists them.", "The heat capacity and the diffusivity too are the vibrations' alone.", "The supercells' electrons are smeared by 0.2 eV, which weakens any anomaly that comes from the Fermi surface.", "Wavevectors q are in the reciprocal axes of the conventional cell.", "The vibrations are calculated without spin–orbit coupling, which can shift them with such heavy atoms.", "The remaining notes are on the crystal's structure and ground state.", "Without a U, r²SCAN+rVV10 can turn an insulating sulfide or selenide with moments into a metal, as r²SCAN did GaV₄S₈ in our tests, though most such metals had no gap in HSE06 either.", "r²SCAN+rVV10 can give a metal moments that are too large, or that the real one lacks, and can choose the wrong order."], "caution": "Some of these results are doubtful; see the notes after them.", "values": {"conductivity_W_per_m_K": 0.71, "conductivity_by_axis_W_per_m_K": {"a": 0.54, "b": 0.95, "c": 0.61}, "principal_conductivities_W_per_m_K": [0.45, 0.72, 0.95], "isotopically_pure_conductivity_W_per_m_K": 0.71, "conductivity_in_100_nm_grains_W_per_m_K": 0.63, "conductivity_by_axis_within_one_100_nm_grain_W_per_m_K": {"a": 0.47, "b": 0.89, "c": 0.52}, "frequency_below_which_heat_is_carried_in_100_nm_grains_cm-1": {"50%": 36, "90%": 103}, "percent_of_heat_by_the_lowest_three_branches_in_100_nm_grains": 51, "lattice_thermal_diffusivity_mm2_per_s": 0.45, "isochoric_heat_capacity_MJ_per_m3_K": 1.59, "heat_carriers": {"median_free_path_nm": 4.8, "median_speed_km_per_s": 1.4, "median_lifetime_ps": 3.4, "percent_of_heat_capacity_that_carries_half_the_heat": 1.9}, "heat_carriers_along_the_best_direction": {"median_speed_km_per_s": 1.1, "median_lifetime_ps": 2.5, "percent_of_heat_capacity_that_carries_half_the_heat": 2.7}, "heat_carriers_along_the_worst_direction": {"median_speed_km_per_s": 0.85, "median_lifetime_ps": 6.5, "percent_of_heat_capacity_that_carries_half_the_heat": 0.33}, "frequency_below_which_heat_is_carried_cm-1": {"50%": 30, "90%": 95}, "percent_of_heat_by_frequency_cm-1": {"0 to 20": 33, "20 to 40": 28, "40 to 60": 15, "60 to 80": 9, "80 to 100": 5, "100 to 120": 3, "120 to 140": 3, "over 140": 3}, "percent_of_heat_by_branch": {"1": 13, "2": 26, "3": 20, "4": 9, "5": 5, "6": 6, "7 to 30": 23}, "modes_that_carry_the_most_heat": [{"branch": 3, "at": "q = (0, 0, 1/7)", "equivalent_wavevectors": 2, "frequency_cm-1": 16, "speed_km_per_s": 3.3, "lifetime_ps": 33, "percent_of_heat": 3.7}, {"branch": 3, "at": "q = (1/9, 0, 0)", "equivalent_wavevectors": 2, "frequency_cm-1": 20, "speed_km_per_s": 3.2, "lifetime_ps": 22, "percent_of_heat": 3.2}, {"branch": 2, "at": "q = (1/9, 1/15, 0)", "equivalent_wavevectors": 4, "frequency_cm-1": 15, "speed_km_per_s": 1.8, "lifetime_ps": 33, "percent_of_heat": 2.4}, {"branch": 2, "at": "q = (0, 0, 1/7)", "equivalent_wavevectors": 2, "frequency_cm-1": 8, "speed_km_per_s": 1.9, "lifetime_ps": 61, "percent_of_heat": 2.4}, {"branch": 3, "at": "q = (0, 1/15, 0)", "equivalent_wavevectors": 2, "frequency_cm-1": 19, "speed_km_per_s": 3.1, "lifetime_ps": 15, "percent_of_heat": 1.9}, {"branch": 2, "at": "q = (1/9, 0, 1/7)", "equivalent_wavevectors": 2, "frequency_cm-1": 13, "speed_km_per_s": 1.9, "lifetime_ps": 41, "percent_of_heat": 1.7}, {"branch": 2, "at": "q = (1/9, 0, −1/7)", "equivalent_wavevectors": 2, "frequency_cm-1": 13, "speed_km_per_s": 1.7, "lifetime_ps": 48, "percent_of_heat": 1.6}, {"branch": 2, "at": "q = (0, 1/15, 0)", "equivalent_wavevectors": 2, "frequency_cm-1": 8, "speed_km_per_s": 1.6, "lifetime_ps": 42, "percent_of_heat": 1.5}], "heat_capacity_weighted_anharmonic_linewidth_percent_of_frequency": 7.8, "cubic_forces_at_classical_thermal_displacements_percent_of_harmonic": 23, "four_phonon_percent_of_heat_carrying_phonons_scattering": 14, "tunnelling_percent_of_conductivity": 29}, "structure": {"cell": {"a": 6.379, "b": 3.922, "c": 10.142, "beta": 95.36}, "sites": [["Bi", "2e", 0.1635, 0.25, 0.1473], ["Mn", "2e", 0.2679, 0.25, 0.5122], ["Se", "2e", 0.553, 0.25, 0.356], ["Se", "2e", 0.7396, 0.25, 0.0385], ["Se", "2e", 0.9379, 0.25, 0.6337]], "relaxed_in": "r²SCAN+rVV10", "starting_structure": "a calculated one from the Alexandria database"}, "ground_state": {"method": "r²SCAN+rVV10", "program": "dft", "energy_above_hull_meV_per_atom": 62, "magnetic_order": "ferromagnetic"}, "notes_on_the_results": {"notes": ["The direction of the lowest principal value lies 34° from a.", "In r²SCAN+rVV10 the crystal has no gap, or one of under 0.1 eV. Heat that electrons carry, which is most of a good metal's, is left out, and so is their scattering of phonons. In our test, InAs, InSb and black phosphorus, whose calculated gaps are under 0.1 eV, came within 13% of their measured conductivities. Cu, TiC and θ-TaN came within 15% of the lattice's part in published calculations that have that scattering, but W was 4 times as high. Al was about 2 to 3.5 times as high as published even without it. TiN, HfN, TaC and NbC, which were checked for their high values, were 4 to 9 times as high as published lattice parts.", "The conductivity would be 12% higher without four-phonon scattering, and 3% lower in the relaxation-time approximation.", "Our own correction for the longest sound waves, which phono3py's mesh samples poorly, gives 8% of the conductivity.", "The grains' walls are taken to scatter every phonon. The conductivity in grains includes 0.20 W/(m K) of tunnelling, which was calculated again with the walls' scattering added to the modes' widths. The values by axis within one grain include tunnelling.", "Tunnelling isn't calculated again for the mean values without four-phonon scattering and with one isotope of each element, but is held at 0.20 W/(m K).", "By the fitted force constants, the lowest optical mode at Γ is 33 cm⁻¹, moving the atoms mostly along b, with 62% of its kinetic energy on Se (51% on Se1), 20% on Mn and 18% on Bi; and the lowest mode of the waves that double the cell, at q = (1/2, 0, 1/2), is 16 cm⁻¹, with 48% of its kinetic energy on Bi and 46% on Se (27% on Se2 and 13% on Se3). Under 40 cm⁻¹ the fit can be off by tens of cm⁻¹, and can hide a weak instability. A mode can be low because its atoms are heavy, so these shares needn't show which atom is held most loosely.", "At 300 K its phonons are strongly damped. Heat then also shifts their frequencies, which is left out, and can change the value by a third or more.", "In its harmonic spectrum, by frozen waves, a mode at Γ or on the zone's boundary is too soft, beside the calculation's noise, to be sure of its frequency or that it's real."]}, "run_times": {"this_property": ["Drawing of randomly displaced supercells: 2 s on 4 vCPUs (AMD EPYC).", "r²SCAN+rVV10 single point, 146 runs (spin-polarised): from 31 s (30 atoms, 36 k-points) to 2.3 min (30 atoms, 80 k-points) on 16 vCPUs (AMD EPYC), summing to 3.0 h.", "phono3py and FourPhonon, phonon Boltzmann transport with three-phonon scattering and randomly sampled four-phonon processes, after a fit of force constants to given forces (10 atoms, 945 three-phonon q-points): 5.2 min on 16 vCPUs (Intel Xeon).", "Together these used 49 vCPU-hours."]}}